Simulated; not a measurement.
{"formula": "Ti2AuSn", "space_group": "I4/mmm", "property": "Mössbauer parameters", "of": {"nucleus": "197Au"}, "method": {"name": "r²SCAN", "program": "dft", "known_error": "Those of linear gold(I) were 11 to 38% too small, and those of square-planar gold(III) up to 1.9 mm/s off, most of all where the measured one is near zero. These runs use the DFT code's usual PAW data, as the ground state did."}, "notes": ["The hyperfine field rests on the calculated magnetic order, leaves out its orbital and dipolar parts, which can be as large, and isn't given as a value. It has hardly been tested at this nucleus, and may be several times off.", "Spin–orbit coupling is left out, which can move the gradients at and beside Au and Sn. In our tests it moved some heavy elements' by next to nothing, and Bi's in Bi₂Se₃ by over half.", "The gradients are those of the magnetic state, whose order, uneven filling of the orbitals or slight distortion can give a site a gradient or an asymmetry that the structure's symmetry forbids.", "The line was fitted to shifts from −1.47 to +2.45 mm/s, so one outside that range may be further off.", "The remaining notes are on the crystal's structure and ground state.", "r²SCAN can give a metal moments that are too large, or that the real one lacks, and can choose the wrong order."], "values": {"sites": {"Au": {"isomer_shift_mm_per_s": null, "quadrupole_splitting_mm_per_s": -2.81, "Vzz_1e21_V_per_m2": -26.5, "asymmetry": 0, "Vzz_axis": "along c", "contact_hyperfine_field_T": null}}}, "structure": {"cell": {"a": 4.112, "c": 8.497}, "sites": [["Ti", "4d", 0, 0.5, 0.25], ["Au", "2a", 0, 0, 0], ["Sn", "2b", 0, 0, 0.5]], "relaxed_in": "r²SCAN", "starting_structure": "a calculated one from the Alexandria database"}, "ground_state": {"method": "r²SCAN", "program": "dft", "energy_above_hull_meV_per_atom": 0, "magnetic_order": "antiferromagnetic"}, "notes_on_the_results": {"notes": ["The parameters are for atoms at rest. Velocities are for the γ ray of 77.3 keV. The splitting has the sign of eQVzz, for the ground level's tabulated quadrupole moment Q of +547 mb (Stone, IAEA, INDC(NDS)-0833, 2021).", "At Au the isomer shift comes out as +3.51 mm/s.", "At Au the calculation gives a contact hyperfine field of zero.", "By Löwdin's projections in the DFT code, Au's d orbitals hold 9.56 electrons, and dxy + dx²−y² − (dxz + dyz)/2 − dz² is +0.02, with z along the axis of Vzz. These counts move charge from anions to cations, so they compare only between sites with like neighbours, and to about 0.03 electron. A positive imbalance makes Vzz more positive, but uneven p orbitals, which aren't counted, often outweigh it.", "The isomer shift is against a source in Pt, from the density at the nucleus by a straight line that is fitted to the measured shifts of 12 sites. It misses those by nearly a fifth of their range, so the shift isn't given as a value."]}, "run_times": {"this_property": ["r²SCAN single point with electric field gradients (8 atoms, 2,700 k-points, spin-polarised): 38 s on 16 vCPUs (Intel Xeon).", "r²SCAN single point with electric field gradients on a coarser k-mesh as a check (8 atoms, 1,210 k-points, spin-polarised): 2.9 min on 4 vCPUs (Intel Xeon).", "r²SCAN single point (8 atoms, 576 k-points, spin-polarised): 40 s on 4 vCPUs (AMD EPYC).", "Together these used 24 vCPU-minutes."]}}